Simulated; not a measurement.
{"formula": "Bi4CoAl7O18", "space_group": "P2", "property": "surface energy and band edges", "of": {"face": "(0 0 1)", "terminations": ["Bi (out of BiAl), with 2 O at 0.34 Å, Al (out of BiAl) at 1.40 Å, O at 2.01 Å, O at 2.15 Å and Al2O at 2.71 Å beneath it as cut", "Bi (out of BiAl), with 2 O at 0.33 Å, Al (out of BiAl) at 1.40 Å, O at 2.00 Å, O at 2.15 Å and CoAlO at 2.71 Å beneath it as cut"]}, "method": {"name": "r²SCAN+U (U = 2.3 eV on Co) on a slab, with HSE06 for the band edges that are marked so", "program": "dft", "known_error": "In our tests on ten faces, ionisation energies were on average 0.4 eV off in HSE06 and 0.8 in r²SCAN, and up to 1.1 and 1.7 too low (MgO), and seven faces' affinities 0.3 and 0.4 eV off on average, and up to 0.9 and 1.2; the surface energy is untested. No slab in those tests had a U."}, "notes": ["The slab has no spin, so any moment that Co would take up at the face is left out.", "The band edges are the crystal's own, and leave out the face's states in the gap, which either side may hold.", "The cut isn't flat, but goes round some atoms.", "The slab's two sides differ, so its energy and stress are their means, and any pair of numbers is in the order of the terminations.", "With a U, the d or f electrons at a face may have several states, and no other was sought.", "The slab is bare and stoichiometric. A learned potential (PET-OMat) chose its cut and starting positions, from which r²SCAN+U relaxed it, with its middle held. A reconstruction may have been missed.", "The remaining notes are on the crystal's structure and ground state.", "In a compound of low-spin Fe, Co or Ni without moments, the gap in r²SCAN+U can be too wide as well as too narrow.", "With spin–orbit coupling a gap in r²SCAN+U is usually too narrow, so it needn't be nearer the real one than the gap without."], "caution": "Some of these results are doubtful; see the notes after them.", "structure": {"cell": {"a": 7.73, "b": 5.703, "c": 8.107, "beta": 90.05}, "sites": [["Bi", "2e", 0.1688, 0, 0.6659], ["Bi", "2e", 0.3299, 0.0018, 0.1652], ["Co", "1a", 0, 0.7473, 0], ["Al", "1a", 0, 0.2658, 0], ["Al", "1d", 0.5, 0.2623, 0.5], ["Al", "1d", 0.5, 0.7411, 0.5], ["Al", "2e", 0.1483, 0.501, 0.338], ["Al", "2e", 0.3516, 0.5025, 0.8383], ["O", "1b", 0, 0.5035, 0.5], ["O", "1c", 0.5, 0.5027, 0], ["O", "2e", 0.1259, 0.7523, 0.2069], ["O", "2e", 0.1272, 0.252, 0.2068], ["O", "2e", 0.1379, 0.4982, 0.9126], ["O", "2e", 0.1429, 0.0056, 0.9315], ["O", "2e", 0.3577, 0.0012, 0.4311], ["O", "2e", 0.3624, 0.502, 0.4127], ["O", "2e", 0.372, 0.2526, 0.7063], ["O", "2e", 0.3729, 0.7512, 0.7064]], "relaxed_in": "r²SCAN+U (U = 2.3 eV on Co)", "starting_structure": "a guess, made by putting other elements into another crystal's structure, and relaxing or resizing it with learned potentials", "slab": {"atoms": 90, "thickness_A": 24.3, "surface_cell": {"a": 5.7, "b": 7.73, "gamma": 90.0}}}, "values": {"mean_surface_energy_J_per_m2": 0.93, "ionisation_energy_eV": [5.7, 5.63], "electron_affinity_eV": [2.77, 2.7], "ionisation_energy_hse06_eV": [6.28, 6.2], "electron_affinity_hse06_eV": [2.44, 2.36], "empty_surface_states_below_conduction_bottom_eV": 0.92, "mean_tensile_surface_stress_averaged_over_directions_N_per_m": 1.7, "outer_atoms_move_out_from_slab_middle_A": [{"Bi": -0.12}, {"Bi": -0.13}]}, "ground_state": {"method": "r²SCAN+U", "program": "dft", "energy_above_hull_meV_per_atom": 7, "magnetic_order": "none"}, "notes_on_the_results": {"notes": ["The band edges in HSE06 rest on its gap for the crystal, of 3.84 eV. If this gap lies between the filled and the empty d levels of Co, HSE06 may overstate it, since in pyrite it sets such levels over 1 eV farther apart than GW does (Zhang and Jiang, 2021, Front. Chem. 9, 747972).", "The cut breaks 6.8 Al–O (1.94 Å), 4.5 Bi–O (2.38 to 2.40 Å) and 2.3 Co–O (1.94 Å) bonds per nm², besides 9.1 Bi–O (2.87 to 2.90 Å) contacts, for the two new faces together.", "The values leave out spin–orbit coupling, which takes the crystal's gap from 2.93 to 2.81 eV, and can move both band edges."]}, "run_times": {"this_property": ["The learned potential PET-OMat, first guess at the structure, which DFT may not use (30 atoms): 10 s on 4 vCPUs (AMD EPYC).", "The learned potential PET-OMat, screening and relaxations of candidate slabs, 4 runs (at most 128 atoms): from 3.1 min (1 face) to 22 min (15 faces) on 16 vCPUs, summing to 39 min.", "r²SCAN+U single point, 14 runs: from 11 s (60 atoms, 6 k-points, cell with vacuum) to 5.7 min (90 atoms, 49 k-points, cell with vacuum) on 16 vCPUs, summing to 17 min.", "r²SCAN+U single point, 4 runs (30 atoms): from 27 s (36 k-points) to 39 s (48 k-points) on 4 vCPUs (Intel Xeon), summing to 2.3 min.", "r²SCAN+U relaxation in a fixed cell, 4 runs (cell with vacuum): from 31 s (60 atoms, 9 k-points, 7 steps) to 76 s (60 atoms, 6 k-points, 9 steps) on 16 vCPUs, summing to 3.5 min.", "r²SCAN+U single point with band energies, 2 runs (90 atoms, 12 k-points, bands at 29 k-points, cell with vacuum): 2.4 to 4.4 min each on 16 vCPUs (Intel Xeon).", "r²SCAN+U single point with band energies, 2 runs (30 atoms, bands at 1 k-point): 21 s (24 k-points) and 29 s (36 k-points) on 4 vCPUs (Intel Xeon).", "HSE06 single point with band energies (30 atoms, 36 k-points, bands at 3 k-points): 54 s on 16 vCPUs (Intel Xeon).", "HSE06 single point, 2 runs (60 atoms, 6 k-points, cell with vacuum): 61 s to 3.9 min each on 16 vCPUs.", "Together these used 20 vCPU-hours.", "These runs were for 4 cuts of its faces together."]}}